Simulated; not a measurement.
{"film": "amorphous InGaZnO₄", "defect": "one H in an oxygen vacancy", "method": "Plane-wave PAW DFT in VASP 6.6.1, with the potentials In_d, Ga_d_GW, Zn, O and H, at 450 eV, in a periodic amorphous cell of about 72 metal atoms, made self-consistent at the one k-point (¼, ¼, ¼). Each run begins with a rough one in PBEsol, which in a charged cell gives a BRMIX warning, as it starts from neutral atoms. Every run is a single point at a structure that r²SCAN relaxed in our DFT code, in a cell that a learned potential had quenched. A defect's structure is a minimum from a search about one site. It needn't be the lowest there, nor its charge the stable one. The cell has one defect for about 100 O, and a uniform background cancels any charge. Its O are matched to the perfect film's by the least movement, which also names any vacant site, and a distance from the defect is from the nearest of that site and its H. r²SCAN and LAK are meta-GGAs, and HSE06 is a screened hybrid. A quadrupole coupling, as NMR sees it, is C_Q = eQV_zz/h, where V_zz is the largest principal value in size of the electric field gradient at the nucleus, with the atoms at rest and no spin. η is that tensor's asymmetry, from 0 to 1, and near 1 the sign of C_Q means little. Q is 2.85783 for ²H, −25.58 for ¹⁷O, 772 for ¹¹⁵In, 107 for ⁷¹Ga and 122 for ⁶⁷Zn, in mb (Pyykkö, Mol. Phys. 116, 1328, 2018), the last good to 8%. The cores are frozen, so their polarisation is left out. The atoms described are any H, any hydroxyl's O, the nearest metal to any H on metal and, where electrons are trapped, the nearby metal or pair of metals whose spheres gain most s electrons in r²SCAN. Beside an H, those must also match the metals that hold the electrons in our DFT code. If that leaves no O or no metal, the most changed one is added, which is that within 4 Å whose 1s level the defect moves most, up or down. In, Ga and Zn count as bonded to O within 2.65, 2.35 and 2.5 Å, and to H within 2.45, 2.2 and 2.25, and H to O within 1.3.", "film's_making": "The film is modelled by 8 cubic, periodic and stoichiometric cells of 168 atoms, with no surface and no hydrogen of their own. A learned potential cooled each from a melt, at 10 K/ps from 1,900 to 700 K, at no pressure. r²SCAN relaxed the cells to zero pressure, though a cube keeps a shear stress of about 1 GPa, and aged them: it put a vacancy (neutral, and +2) or a proton at each O, or a hydride beside each metal atom, relaxed, undid that and relaxed again, and kept any form that was over 0.04 eV lower with no O–O or metal–metal bond. A wider search can still find lower ones. A sputtered or ALD film isn't made so, and its structure may differ.", "known_errors": "Against PySCF's r²SCAN with all electrons in 11 small molecules, the gradients at In, Ga and Zn were on average 10 to 12% too small with the usual potentials, and 2 to 4% with semicore ones, which free the next s and p shells. With either they were about 4% too small at O, and 3% too large at H. In four cells of amorphous InGaZnO₄, semicore potentials raised In's by 10%, Ga's by 9% and Zn's by 4%. No value here is corrected for that. In five defects' cells with the usual potentials, a cutoff of 600 eV or four k-points moved an element's in r²SCAN by under 1% on average. No larger cell was tried, and no second code has repeated a film.", "lab_check": "Against seven measured couplings of Zn, Ga and O in crystalline oxides and hydroxides, r²SCAN's median miss was 20%, which misses our bar of 15%, LAK's 20% and HSE06's 18%. r²SCAN's were 20 to 26% too small at three Ga, 43% at the one Zn, and up to 17% too large at three O. With semicore potentials, which we tried afterwards, its median miss was 18%. We found none at In or H, or in a film.", "series": "Quadrupole couplings: single H atoms in oxygen vacancies in amorphous InGaZnO₄", "cell": {"name": "cell 5, site 102", "atoms_with_no_defect": "In24 Ga24 Zn24 O96", "side_Å": 12.84, "film's_density_g/cm³": 5.84}, "charge": "+1", "hydrogen_is": "H on metal", "metals_about_the_vacant_site_in_the_perfect_film": "In2GaZn", "atoms_within_4_Å_of_the_defect_or_described_below,_by_their_numbers_in_this_cell,_xyz_in_Å": "the vacant site: -0.37 -0.30 0.14; H 167: 0.00 0.00 0.00; Zn 52: 1.39 -0.30 -1.04; In 2: -0.78 1.70 0.28; Ga 44: -0.75 -0.98 2.24; O 100: -2.30 -1.58 1.31; O 93: -1.22 0.84 2.32; In 15: -3.09 -0.55 -0.31; O 91: 2.73 -0.62 0.36; O 98: 0.67 -1.56 -2.27; O 119: -0.63 2.08 -1.82; O 136: 1.13 -0.74 2.55; O 161: 1.87 2.04 1.07; O 128: -2.78 1.42 -0.07; Ga 29: 2.35 0.47 1.81; O 95: -0.02 -2.92 1.84; Zn 68: -1.08 -2.53 -2.02; O 72: 2.25 1.30 -1.92; O 81: -2.55 -1.29 -2.27; Ga 31: 0.73 1.81 -2.96; In 10: 2.09 -2.48 1.48; O 108: -0.27 3.62 0.83; O 101: -0.89 -4.01 -0.83; O 141: 2.38 -3.16 -0.40; Zn 67: 3.24 2.25 -0.48", "nuclei": [{"nucleus": "²H of atom 167", "is": "an H on metal", "neighbours_(and_how_many_O_each_metal_has)": "Zn at 1.76 Å (3 O), In at 1.89 Å (4 O); nearest O at 2.76 and 2.82 Å", "C_Q_MHz": {"r²SCAN": 0.046, "LAK": 0.048, "HSE06": 0.048}, "η": {"r²SCAN": 0.49, "LAK": 0.49, "HSE06": 0.5}}, {"nucleus": "¹⁷O of atom 100", "is": "the most changed O within 4 Å", "neighbours_(and_how_many_O_each_metal_has)": "Ga at 1.90 Å (5 O), Zn at 2.03 Å (5 O), In at 2.08 Å (4 O)", "from_the_defect_Å": 2.6, "in_the_perfect_film": "Ga at 1.93 Å (6 O), Zn at 1.94 Å (5 O), In at 2.07 Å (5 O)", "moved_from_there_Å": 0.16, "in_the_perfect_film_in_r²SCAN": {"C_Q_MHz": 3.11, "η": 0.99}, "C_Q_MHz": {"r²SCAN": 4.61, "LAK": 4.34, "HSE06": 4.78}, "η": {"r²SCAN": 0.61, "LAK": 0.58, "HSE06": 0.63}}, {"nucleus": "⁶⁷Zn of atom 52", "is": "the nearest metal to an H on metal", "neighbours": "O at 1.91, 1.96 and 2.02 Å; H at 1.76 Å; nearest metal Ga at 2.93 Å", "from_the_defect_Å": 1.76, "in_the_perfect_film": "O at 1.92, 1.97, 1.98 and 2.12 Å; nearest metal Ga at 2.98 Å", "moved_from_there_Å": 0.18, "in_the_perfect_film_in_r²SCAN": {"C_Q_MHz": 22.3, "η": 0.62}, "C_Q_MHz": {"r²SCAN": -21.2, "LAK": -21.4, "HSE06": -22.0}, "η": {"r²SCAN": 0.77, "LAK": 0.76, "HSE06": 0.72}}], "other_atoms_within_4_Å": {"columns": "the atom (and its neighbours), its distance from the defect in Å, C_Q in MHz in the perfect film in r²SCAN, the same here in r²SCAN, LAK and HSE06, and η here in r²SCAN", "rows": ["In 2 (4 O and 1 H, was 5 O) 1.89 -177 -123 -123 -126 0.33", "Ga 44 (5 O, was 6 O) 2.25 -8.8 19.4 19.6 20.0 0.33", "O 93 (InGa2) 2.61 5.58 6.37 6.01 6.55 0.47", "In 15 (4 O, was 5 O) 2.78 189 237 232 250 0.93", "O 91 (InGaZn2) 2.82 -2.50 -2.57 -2.48 -2.64 0.92", "O 98 (GaZn2) 2.83 5.23 5.73 5.37 5.90 0.18", "O 119 (InGaZn) 2.84 4.93 4.92 4.47 5.15 0.51", "O 136 (InGa2Zn) 2.88 2.06 -2.75 -2.60 -2.84 0.76", "O 161 (Ga2Zn) 2.97 3.40 3.78 3.53 3.95 0.39", "O 128 (In2Zn) 2.97 4.87 5.50 5.01 5.78 0.50", "Ga 29 (4 O) 3.00 16.8 18.4 18.4 19.1 0.45", "O 95 (InGa3) 3.15 -2.92 -2.78 -2.65 -2.88 0.81", "Zn 68 (4 O) 3.18 24.2 21.6 22.0 22.0 0.90", "O 72 (GaZn3) 3.23 4.48 4.55 4.30 4.70 0.57", "O 81 (InZn3) 3.39 3.47 3.66 3.43 3.81 0.81", "Ga 31 (4 O) 3.55 24.9 24.7 24.9 25.8 0.90", "In 10 (6 O) 3.55 -206 -231 -229 -246 0.46", "O 108 (In2Ga) 3.72 5.39 5.45 4.96 5.76 0.35", "O 101 (InGaZn) 3.88 5.50 5.49 5.07 5.72 0.64", "O 141 (InGaZn) 3.97 4.14 4.28 3.97 4.48 0.76", "Zn 67 (4 O) 3.97 -18.4 -18.1 -18.4 -18.8 0.90"]}, "run_times": ["r²SCAN ground state, with core levels and field gradients, in VASP, 2 runs (168 atoms): 502 to 1,599 s each on 16 vCPUs (AMD EPYC, Intel Xeon).", "LAK ground state, with core levels and field gradients, in VASP (168 atoms): 605 s on 16 vCPUs (AMD EPYC).", "HSE06 ground state, with core levels and field gradients, in VASP (168 atoms): 3,233 s on 16 vCPUs (AMD EPYC)."]}